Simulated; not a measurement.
{"formula": "MnZrSe4", "space_group": "C2/m", "property": "electric field gradients and quadrupole couplings", "method": {"name": "r²SCAN+rVV10", "program": "dft", "known_error": "In our tests on 74 crystals, none a known magnet or with a U, 83 quadrupole couplings lay typically 10% from the measured ones, but small ones can be far off, and in four salts with nearly degenerate d orbitals Fe's Mössbauer splittings were mostly 1.6 to 3 times too large."}, "notes": ["The gradients are for atoms at rest. Vzz is the tensor's principal value of largest size. A coupling is the size of eQVzz/h, for the isotope's tabulated quadrupole moment Q (Stone, IAEA, INDC(NDS)-0833, 2021). A site's number counts its element's sites in the structure's order.", "The gradients are those of the magnetic state, whose order, uneven filling of the orbitals or slight distortion can give a site a gradient or an asymmetry that the structure's symmetry forbids. Where it makes a site's atoms differ, the largest is given. An NQR line leaves out the hyperfine field of that order, which would split it.", "The remaining notes are on the crystal's structure and ground state.", "Without a U, r²SCAN+rVV10 can turn an insulating sulfide or selenide with moments into a metal, as r²SCAN did GaV₄S₈ in our tests, though most such metals had no gap in HSE06 either.", "r²SCAN+rVV10 can give a metal moments that are too large, or that the real one lacks, and can choose the wrong order."], "caution": "Some of these results are doubtful; see the notes after them.", "values": {"sites": {"Mn": {"Vzz_1e21_V_per_m2": 1.29, "asymmetry": 0.92, "Vzz_axis": "at 54° to its shortest bond (to Se)", "isotope": "55Mn", "quadrupole_coupling_size_MHz": 10.3, "highest_NQR_line_MHz": 2.76}, "Zr": {"Vzz_1e21_V_per_m2": -2.45, "asymmetry": 0.26, "isotope": "91Zr", "quadrupole_coupling_size_MHz": 10.4, "highest_NQR_line_MHz": 3.09}, "Se1": {"Vzz_1e21_V_per_m2": 19.9, "asymmetry": 0.09}, "Se2": {"Vzz_1e21_V_per_m2": -20.5, "asymmetry": 0.08}}}, "structure": {"cell": {"a": 13.603, "b": 3.686, "c": 6.288, "beta": 116.79}, "sites": [["Mn", "2a", 0, 0, 0], ["Zr", "2d", 0, 0.5, 0.5], ["Se", "4i", 0.1274, 0, 0.4416], ["Se", "4i", 0.3776, 0, 0.0262]], "relaxed_in": "r²SCAN+rVV10", "starting_structure": "a calculated one from the Alexandria database"}, "ground_state": {"method": "r²SCAN+rVV10", "program": "dft", "energy_above_hull_meV_per_atom": 81, "magnetic_order": "ferromagnetic"}, "notes_on_the_results": {"notes": ["By Löwdin's projections, Mn's d orbitals hold 5.43 electrons, and dxy + dx²−y² − (dxz + dyz)/2 − dz² is 0.00, with z along the axis of Vzz. These counts move charge from anions to cations, so they compare only between sites with like neighbours, and to about 0.03 electron. A positive imbalance makes Vzz more positive, but uneven p orbitals, which aren't counted, often outweigh it.", "At Zr, Se1 and Se2, a coarser mesh of k-points may change the gradient by up to a quarter, or by 0.04 × 10²¹ V/m² where it is small.", "Where the asymmetry is near 1, Vzz's sign and axis say little."]}, "run_times": {"this_property": ["r²SCAN+rVV10 single point with electric field gradients, 2 runs (6 atoms, spin-polarised): 81 s (1,536 k-points) and 2.0 min (3,000 k-points) on 16 vCPUs (AMD EPYC).", "r²SCAN+rVV10 single point (6 atoms, 768 k-points, spin-polarised): 49 s on 16 vCPUs (AMD EPYC).", "Together these used 67 vCPU-minutes."]}}